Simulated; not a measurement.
{"formula": "Eu2(CN2)Cl2", "space_group": "C2/m", "property": "effective masses", "method": {"name": "r²SCAN without spin–orbit coupling or phonons, as the bare bands' conductivity masses, averaged over each edge's carriers at 300 K", "program": "The DFT code and BoltzTraP2 26.3.1", "known_error": "We have no test on magnets or on bands as narrow as its holes', whose masses depend strongly on the functional, and whose real carriers often hop as small polarons."}, "notes": ["A carrier's mass is the harmonic mean over directions.", "The distance to the next band is the least at one k-point, among the states within 0.1 eV of the edge.", "A density-of-states mass is that of one band with both spins which would hold as many carriers.", "Spin–orbit coupling on its heavy atoms can change the masses markedly.", "The moments are held in their order, which a real crystal may have lost at 300 K. Another order, even of nearly the same energy, can halve or double a heavy mass.", "Values are capped at 50 mₑ. A heavier mass is only rough, and the interpolation's noise can make it far too light.", "r²SCAN puts europium's filled 4f states too high, so the holes here may be theirs where a real crystal's aren't.", "Coordinates of k are in the reciprocal axes of the conventional cell.", "The remaining notes are on the crystal's structure and ground state.", "r²SCAN can make the volume of a compound of divalent Eu 5% too small.", "r²SCAN puts europium's filled 4f states too high, so the real gap may be much wider than r²SCAN's.", "r²SCAN can choose the wrong magnetic order, or give one to a crystal that really has none."], "caution": "Some of these results are doubtful; see the notes after them.", "structure": {"cell": {"a": 9.626, "b": 4.192, "c": 7.188, "beta": 98.31}, "sites": [["Eu", "4i", 0.3185, 0, 0.23], ["C", "2a", 0, 0, 0], ["N", "4i", 0.1158, 0, 0.9466], ["Cl", "4i", 0.3714, 0, 0.6501]], "relaxed_in": "r²SCAN", "starting_structure": "a measured one from the Crystallography Open Database"}, "values": {"electron_mass_mₑ": 1.5, "electron_masses_by_direction_mₑ": {"at 35° from the normal to the ab plane": 1.2, "along b": 1.6, "at 35° from a": 1.7}, "electron_density_of_states_mass_mₑ": 2.5, "effective_density_of_conduction_states_at_300_K_per_cm3": 9.7e+19, "conduction_bottom_at": "zone-boundary point k = (1, 0, 0)", "distance_to_the_next_conduction_band_of_its_spin_eV": 0.27, "distance_to_the_conduction_bottom_of_the_other_spin_eV": 0.41, "hole_mass_mₑ": 21, "hole_masses_by_direction_mₑ": {"at 2° from a": 10, "along b": 28, "at 2° from the normal to the ab plane": "over 50"}, "hole_density_of_states_mass_mₑ": 9.8, "effective_density_of_valence_states_at_300_K_per_cm3": 7.7e+20, "valence_top_at": "zone-boundary point k = (1, 0, 0)", "distance_to_the_next_valence_band_of_its_spin_eV": 0.0, "distance_to_the_valence_top_of_the_other_spin_eV": "over 3"}, "ground_state": {"method": "r²SCAN", "program": "dft", "energy_above_hull_meV_per_atom": 0, "magnetic_order": "ferromagnetic"}, "notes_on_the_results": {"notes": ["Holes, whose edge lies at the zone-boundary point k = (1, 0, 0): 10.4 mₑ at 2° from a, 27.7 along b and 110 at 2° from the normal to the ab plane, with a harmonic mean of 21.3. Their density-of-states mass, that of one band with both spins which would hold as many carriers as all their valleys do, is 9.79 mₑ. At the edge's own wavevector, the next band of its spin lies 0.09 eV lower. Among the states within 0.1 eV of the edge, that vertical distance falls to zero. The other spin's edge lies about 3.57 eV lower.", "HSE06 puts the conduction bottom at Γ, so the electrons' masses may differ from these.", "The gap of these bands, 1.14 eV, is well under HSE06's, 3.13, so their edges may be other states than the real ones, or have other shapes."]}, "run_times": {"this_property": ["r²SCAN single point with band energies, 5 runs (7 atoms, 320 k-points, spin-polarised): from 13 s (bands at 113 k-points) to 20 s (bands at 320 k-points) on 16 vCPUs (AMD EPYC), summing to 84 s.", "BoltzTraP2, band interpolation and Boltzmann transport (7 atoms, 17 bands, 643 irreducible k-points): 14 s on 4 vCPUs (AMD EPYC).", "Together these used 23 vCPU-minutes."]}}